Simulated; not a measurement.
{"formula": "GeVF4", "space_group": "Pmn2_1", "property": "refractive index and optical absorption", "method": {"name": "r²SCAN+U by independent particles, moved to HSE06's gap, without excitons, local fields, phonons or spin–orbit coupling", "program": "dft", "known_error": "We have no test on magnets, and in our tests on 54 other crystals with direct gaps over 1.2 eV, it missed the refractive index measured below the gap by 3% on average."}, "notes": ["In a magnet one shift for all transitions is crude, and those within an ion's own shell, which colour many such crystals, are missing.", "The onsets share the error of HSE06's gap. In our tests on 44 magnetic insulators of 3d metals, HSE06 missed the measured gap, mostly an edge of absorption, by 0.7 eV on average, and was usually too wide.", "Coordinates of k are in the reciprocal axes of the conventional cell.", "The remaining notes are on the crystal's structure and ground state.", "In our tests on five chlorides and bromides, the gap in r²SCAN with a U was up to 1.5 eV too narrow. We have tested no fluoride, whose gap may be several eV too narrow.", "r²SCAN+U can choose the wrong magnetic order, or give one to a crystal that really has none."], "caution": "The crystal's structure or ground state is in some doubt; see the notes after the results.", "structure": {"cell": {"a": 5.488, "b": 5.584, "c": 5.404}, "sites": [["Ge", "2a", 0, 0.0767, 0], ["V", "2a", 0, 0.5339, 0.429], ["F", "2a", 0, 0.2733, 0.6849], ["F", "2a", 0, 0.8921, 0.3324], ["F", "4b", 0.222, 0.3295, 0.1632]], "relaxed_in": "r²SCAN+U (U = 1 eV on V)", "starting_structure": "a calculated one from the Alexandria database"}, "values": {"refractive_index_at_long_wavelengths": 1.69, "electronic_permittivity": 2.87, "refractive_index_at_589_nm": 1.73, "refractive_index_at_589_nm_by_polarisation": {"along a": 1.72, "along b": 1.72, "along c": 1.74}, "birefringence_at_long_wavelengths": 0.026, "birefringence_at_589_nm": 0.025, "abbe_number": 26, "onset_of_direct_absorption_at_1_per_μm_eV": 3.38, "onset_above_band_gap_eV": 0.27, "onset_of_direct_absorption_at_10_per_μm_eV": 5.76, "direct_absorption_at_589_nm_per_μm": 0, "efficiency_of_an_ideal_solar_cell_0.5_μm_thick_by_direct_absorption_percent": 1.9}, "ground_state": {"method": "r²SCAN+U", "program": "dft", "energy_above_hull_meV_per_atom": 236, "magnetic_order": "ferromagnetic", "kind_of_order_is_decided_in_this_method": false}, "notes_on_the_results": {"notes": ["Every transition is moved up by 1.01 eV, which makes the least direct gap 3.21 eV, as in HSE06. The band gap in HSE06 is 3.11 eV, and without phonons nothing is absorbed between the two.", "The transition across r²SCAN+U's least direct gap, at the zone-boundary point k = (0.5, 0, 0.5), is weak: its Kane energy 2|p|²/m is 0.10 eV, as a mean over polarisations (0.03 along a, 0.05 along b and 0.23 along c). Several states lie at each end, and the Kane energy is summed over those at one end. The first transition at that point whose mean Kane energy is 1 eV or more lies 2.41 eV higher.", "Some polarisation reaches 1 per μm at 3.25 eV, and at 3.57 eV all of them do, a spread of 0.33 eV. By axis, it is first reached at 3.52 eV along a, 3.57 eV along b and 3.25 eV along c.", "Up to 10 eV, the mean ε₂, smoothed, has 5 peaks, of which the lowest in energy and the most prominent are 0.42 at 3.9 eV, 3.1 at 6.2 eV, 2.7 at 7.5 eV and 2.6 at 8.7 eV.", "Sunlight (AM1.5G) offers 1.3 mA/cm² above the band gap of 3.11 eV, of which a film 500 nm thick on a mirror, with no reflection at its front, absorbs 0.7 by direct transitions. With only the radiative loss of a perfect absorber with that gap, a film's efficiency would be 1.9%.", "The remaining notes are on the crystal's structure and ground state.", "The magnetic order is undecided, since the lowest states are too close to rank with confidence.", "The gap depends on the order: in r²SCAN+U and on the same k-points, another state, with opposed spins and no net moment, has a gap that is 0.13 eV wider."]}, "run_times": {"this_property": ["HSE06 single point with band energies (12 atoms, 54 k-points, bands at 7 k-points, spin-polarised): 35 s on 16 vCPUs (AMD EPYC).", "r²SCAN+U single point with independent-particle optics (12 atoms, 256 k-points, 47 empty bands, spin-polarised): 17 min on 4 vCPUs (AMD EPYC).", "r²SCAN+U single point with independent-particle optics (12 atoms, 256 k-points, 1 k-point for the optics, 28 empty bands, spin-polarised): 35 s on 16 vCPUs (AMD EPYC).", "Together these used 85 vCPU-minutes."]}}